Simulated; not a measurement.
{"formula": "AgF", "space_group": "Fm-3m", "property": "electron–phonon coupling and superconductivity", "method": {"name": "An attempt at harmonic phonons and their coupling to the electrons by linear response in r²SCAN, without spin–orbit coupling", "program": "dft", "known_error": "In our tests, several metals that have been made had an imaginary phonon in PBEsol, and of the 48 that didn't, three had one in r²SCAN."}, "notes": ["The remaining notes are on the crystal's structure and ground state.", "A real form can lie above another if it is made at high pressure or temperature. DFT can also misrank two forms, as r²SCAN puts rutile above anatase, and hcp Co above bcc.", "r²SCAN puts Cu's and Ag's filled d levels too high, so such a compound's gap is typically 1 to 2 eV too narrow, and can close."], "structure": {"cell": {"a": 4.921}, "sites": [["Ag", "4a", 0, 0, 0], ["F", "4b", 0.5, 0.5, 0.5]], "relaxed_in": "r²SCAN", "starting_structure": "a measured one from the Crystallography Open Database"}, "values": {"electron_phonon_coupling_lambda": null, "superconducting_temperature_K": null}, "ground_state": {"method": "r²SCAN", "program": "dft", "energy_above_hull_meV_per_atom": 20, "magnetic_order": "none"}, "notes_on_the_results": {"notes": ["No value is given. In r²SCAN it has an imaginary harmonic phonon, of 2.5i meV at q = (0.5, 0.5, 0) in the reciprocal axes of the cell that is given, but the energy's curvature along that mode is only −0.089 eV/Å². That is small enough to be an error of the meshes or the functional. In that phonon, F has 54% of the atoms' mean square displacement and Ag 46%. Of the mean square motion between F and its nearest neighbours (Ag), nearly all is across the bonds. The run stops at the first phonon past about 2.5i meV, so any that it hadn't reached may be more strongly imaginary. There were 2 runs, in which the phonons' mesh, the k-points and the Fermi surface's mesh stood for supercells of the following widths. At 14, 42 and 118 Å, a calculated phonon was imaginary, at 2.5i meV. At 14, 56 and 118 Å, the same happened.", "The remaining notes are on the crystal's structure and ground state.", "The crystal lies 20 meV per atom above another structure of this formula, one from our own calculations in space group P6_3/mmc."]}, "run_times": {"this_property": ["r²SCAN single point (2 atoms, 7×7×7 k-mesh): 3 s on 4 vCPUs (Intel Xeon Platinum 8488C).", "r²SCAN relaxation, 2 runs (2 atoms, 2 steps): 6 s (14×14×14 k-mesh) and 14 s (19×19×19 k-mesh) on 4 vCPUs.", "r²SCAN DFPT electron–phonon coupling with its ground state, Boltzmann resistivity and Eliashberg equations, stopped early after an imaginary phonon, 2 runs (2 atoms, 4×4×4 q-mesh): 6.3 min (12×12×12 k-mesh) and 18 min (16×16×16 k-mesh) on 16 vCPUs.", "Together these used 6.4 vCPU-hours."]}}